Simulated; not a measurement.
{"formula": "Ba2BiIrO6", "space_group": "Fm-3m", "property": "magnetocrystalline anisotropy and orbital moments", "method": {"name": "r²SCAN with spin–orbit coupling, by second variation with a local stand-in for r²SCAN's exchange–correlation kernel in the spins' response", "program": "dft", "known_error": "On 20 ferromagnetic metals in our tests, given their measured structures and orders, it had the measured easy direction for 15 and the anisotropy constant within a factor of two for 10, but another order can reverse its sign."}, "notes": ["These values belong to the calculated collinear order, which may well not be the real one, and another order would have others.", "The finest k-mesh has 216 points, with 93 empty bands and a smearing of 0.1 eV.", "By its cubic symmetry the crystal has no anisotropy of second order.", "The remaining notes are on the crystal's structure and ground state.", "Without a U, r²SCAN can turn an insulating oxide or halide with moments into a metal.", "The magnetic orders were compared without spin–orbit coupling, which is strong on Ir, and can change which is lowest.", "r²SCAN can give a metal moments that are too large, or that the real one lacks, and can choose the wrong order."], "caution": "The crystal's structure or ground state is in some doubt; see the notes after the results.", "values": {"anisotropy_constant_MJ_per_m3": null}, "structure": {"cell": {"a": 8.498}, "sites": [["Ba", "8c", 0.25, 0.25, 0.25], ["Bi", "4a", 0, 0, 0], ["Ir", "4b", 0.5, 0.5, 0.5], ["O", "24e", 0.2683, 0, 0]], "relaxed_in": "r²SCAN", "starting_structure": "a calculated one from the Materials Project"}, "ground_state": {"method": "r²SCAN", "program": "dft", "energy_above_hull_meV_per_atom": 26, "magnetic_order": "ferromagnetic"}, "notes_on_the_results": {"notes": ["None of the figures below is given as a value, since it is an oxide or a halide that comes out as a metal, which is often false and then spoils the anisotropy.", "Spin–orbit coupling is added to the collinear state by second variation. In r²SCAN the spin moments within atomic spheres are Ir 0.87, O 0.12 μB. The net spin moment gives μ₀M = 0.15 T.", "Orbital moments within atomic spheres, in second variation, with the spins along a, and positive where parallel to the atom's spin: Ir 0.315; O 0.020 μB.", "The remaining notes are on the crystal's structure and ground state.", "Another structure of this formula, one from the Materials Project in space group P-1, lies 5 meV per atom below the crystal.", "The Ir ions lie on a symmetry axis and, by a rough count from the net moment, may have their d level partly filled. Uniform strains that split it led to no clearly lower state, but no run started from a Jahn–Teller distortion that alternates from ion to ion. So r²SCAN could have missed a gap that needs such a distortion, or an order of the orbitals or charges.", "Spin–orbit coupling takes the ground state's density of states at the Fermi level from 0.41 to 0.18 per eV per atom."]}, "run_times": {"this_property": ["r²SCAN single point with force-theorem magnetic anisotropy (10 atoms, 6×6×6 k-mesh, spin-polarised): 23 s on 4 vCPUs (AMD EPYC)."]}}